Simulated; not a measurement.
{"property": "core-level binding energies and their shifts (XPS)", "surface": "bare Ge(100), with buckled dimers (p(2×2))", "species": "pyrrole (pyrrole), adsorbed whole. 1 of its C is bonded to 1 Ge of the surface.", "structure_from": "r²SCAN+rVV10 in our DFT code relaxed it, after a search with a learned potential. It's the lowest structure found in which the adsorbate stays whole, and its reactions, which may lead lower, weren't searched for. In that functional it lies at -1.08 eV from the clean slab and the free adsorbate.", "series": ["Core levels after adsorption of aromatic rings on bare Ge(100), with buckled dimers (p(2×2)), changing the ring"], "slab": "The slab was cut from the bulk crystal, with 7 atomic layers and an H-capped back. The lowest 2 layers and their H are held. Here its cell has 56 Ge, 21 H, 4 C and N in all, on 1.28 nm², which makes 0.78 of the added species per nm². The p(2×2) buckling stands in for the real face's closely related c(4×2).", "definition": "A binding energy is the energy that takes one electron out of that atom's core shell, with the other electrons relaxed and the nuclei held, as in the main line of an X-ray photoelectron spectrum (XPS). It counts from the clean face's vacuum level, with the substrate's own lines held where they are on the clean face, as spectra are aligned in practice. A measured spectrum counts from the sample's Fermi level, and so lies several eV lower, so it's the distances between the lines here, the substrate's included, that compare with one. A shift is this line less the other, so that a positive one is a higher binding energy. Its initial-state part is the change in the depth of the shell's Kohn–Sham level without a hole, and its final-state part is the rest, which is negative where the hole is better screened. Satellites, multiplets and vibrations are left out.", "method": "Plane-wave PAW DFT in VASP 6.6.1, in r²SCAN, HSE06 and PBEsol, all on that one structure, with a cutoff of 450 eV, real-space projectors, Gaussian smearing of 0.05 eV, a shifted 2×2 mesh, and the Coulomb kernel cut off across the vacuum. The PAW files are Ge_d, H, C and N_GW. Each energy is the difference of two self-consistent total energies, with and without the hole (ΔSCF). The hole is spherical and has no spin, and the rest of the core is frozen. The runs have no spin. The electron leaves the slab. Our own classical correction turns the thin slab, with a hole in every cell, into a thick solid with one hole. It treats the hole as a charge in a layered dielectric (after Komsa and Pasquarello, Phys. Rev. Lett. 110, 095505, 2013), whose permittivity is the slab's own answer to a field in r²SCAN. With a hole the bands' fillings are held, with few or no empty bands, so VASP's warnings of too few bands and of their order are expected. The energy is minimised until a step gains under 3 meV, or for at most 16 steps (twice, if those still gain over 30), in PBEsol from the ground state's orbitals, and then in each other functional from the last one's. That aims at the state which grows out of the ground state, though where the hole pulls an empty level down, electrons can drift into it. Ge's 3d shell is in the valence, so a hole in its 3p shell stands in for one in 3d. HSE06 took one point of that mesh, plus r²SCAN's change from there to the whole mesh. Charges are Bader's, from critic2, and count the hole's own. They're only a rough guide to a shift, since a hole makes its atom's basin swell, and the border between two atoms of one element moves easily. So a species' gain of Bader electrons overstates what the hole draws from the slab, most of all where its atom is bonded to the surface. A bond here is a distance within about 0.4 Å of the sum of two covalent radii.", "scale": "The calculation gives only differences, so each functional is made to match one measured line of each element, which no shift depends on: C 1s at 290.84 eV in CH4 gas (as given by Wang and Chong, 2025); N 1s at 405.52 eV in NH3 gas (as given by Jana and Herbert, 2023); Ge 3d5/2 at 36.85 eV in GeH4 gas (our estimate from the unresolved doublet's 36.9 eV in Perry and Jolly, 1973, on a later calibration).", "known_errors": "Our lab check was on bare and ended faces of Si, Ge, diamond and SiC, small organic molecules on Si and Ge, and bare III–V faces. r²SCAN missed 31 measured shifts between two lines of one element in one sample by 0.12 eV on average, or 25% of their mean size (HSE06 by 0.12 eV and PBEsol by 0.14 eV), and by 0.6 at most, and had the right sign in 24 of the 25 of 0.2 eV or more. It missed 6 distances between lines of unlike elements by 0.17 eV on average, or 0.06% (HSE06 by 0.16 eV and PBEsol by 0.24 eV), and by 0.3 at most. In a change of those from one species or surface to another it missed by 0.23 eV, or 25% of the changes' mean size. That met our own marks. On the molecules by which we chose the PAW files, r²SCAN's shifts differed on average from those of all-electron PySCF, whose whole core relaxes, by 0.05 eV for C (1%; 10 molecules; 0.03 eV in the final-state part alone), 0.04 eV for N (1%; 8 molecules; 0.02 eV in the final-state part alone) and 0.04 eV for Ge (1%; 5 molecules; 0.10 eV in the final-state part alone). In tests on a few insulators and semiconductors, a line moved by 0.03 eV on average and 0.16 at most with the holes twice as far apart, at the same coverage (21 holes, in PBEsol); by 0.03 eV on average and 0.10 at most with a thicker slab (9 holes, in PBEsol); by 0.01 eV on average and 0.08 at most with a finer k-mesh (15 holes, in PBEsol); by 0.03 eV on average and 0.13 at most with a cutoff of 600 eV and exact projectors (9 holes, in r²SCAN). No shift of a surface species from a free molecule was checked against measurements, and such a one also has the error of the face's vacuum level. The lines are for this coverage, and include the field of the species in the other cells. In three PBEsol tests outside metals, a quarter of the coverage moved a line by 0.14 to 0.37 eV, or 14 to 27% of the species' change to the vacuum level. A line also depends on its structure: bonds 0.02 Å shorter moved one molecule's Hf 4f by 0.22 eV.", "substrate": {"about": "Its own lines are of a hole on one atom near the clean slab's middle, which is only 4 Å under its outermost atoms, moved by their initial-state shifts to the mean of that element's atoms there.", "binding_energy_eV": {"Ge 3d5/2": {"r²SCAN": 33.8, "HSE06": 33.82, "PBEsol": 33.82}}, "standard_deviation_of_those_atoms'_levels_in_r²SCAN_eV": {"Ge": 0.07}, "electronic_permittivity_in_the_slab's_middle_in_r²SCAN": 15.4, "change_of_the_vacuum_level_from_the_clean_face's_in_r²SCAN_eV": -0.6}, "lines": [{"line": "C 1s", "atom": "C1", "which_is": "C in pyrrole, bonded to H and 2 C, and to Ge of the surface", "atoms_like_it_with_itself": 1, "bond_lengths_ang": {"H": [1.08], "C": [1.41, 1.44], "surface Ge": [2.33]}, "height_over_the_clean_face's_outermost_heavy_atom_ang": 1.6, "binding_energy_eV": {"r²SCAN": 289.83, "HSE06": 289.85, "PBEsol": 289.82}, "shifts": [{"from": "free pyrrole's C bonded to H and 2 C", "eV": {"r²SCAN": -0.05, "HSE06": -0.07, "PBEsol": -0.16}, "initial-state_part_in_r²SCAN_eV": 2.17, "final-state_part_in_r²SCAN_eV": -2.22}], "in_r²SCAN": {"bader_charge_without_and_with_the_hole_e": [-0.15, -1.28], "species'_gain_of_bader_electrons_with_the_hole": 0.34, "correction_for_the_hole's_images_already_included_eV": 2.51}}, {"line": "N 1s", "atom": "N2", "which_is": "N in pyrrole, bonded to H and 2 C", "atoms_like_it_with_itself": 1, "bond_lengths_ang": {"H": [1.02], "C": [1.34, 1.38]}, "height_over_the_clean_face's_outermost_heavy_atom_ang": 1.6, "doubt": "Its energy was slow to settle, probably as electrons drifted into a level that the hole pulls down. So every functional's value may include some or all of that transfer, and a measured line may be split, or lie higher. ", "binding_energy_eV": {"r²SCAN": 405.47, "HSE06": 405.5, "PBEsol": 405.38}, "shifts": [{"from": "free pyrrole's N bonded to H and 2 C", "eV": {"r²SCAN": -0.7, "HSE06": -0.68, "PBEsol": -0.86}, "initial-state_part_in_r²SCAN_eV": 1.64, "final-state_part_in_r²SCAN_eV": -2.34}], "in_r²SCAN": {"bader_charge_without_and_with_the_hole_e": [-1.34, -1.3], "species'_gain_of_bader_electrons_with_the_hole": 0.36, "correction_for_the_hole's_images_already_included_eV": 2.46}}, {"line": "C 1s", "atom": "C3", "which_is": "C in pyrrole, bonded to H, C and N", "atoms_like_it_with_itself": 1, "bond_lengths_ang": {"H": [1.08], "C": [1.36], "N": [1.38]}, "height_over_the_clean_face's_outermost_heavy_atom_ang": 2.2, "doubt": "Its energy was slow to settle, probably as electrons drifted into a level that the hole pulls down. So every functional's value may include some or all of that transfer, and a measured line may be split, or lie higher. ", "binding_energy_eV": {"r²SCAN": 290.39, "HSE06": 290.42, "PBEsol": 290.35}, "shifts": [{"from": "free pyrrole's C bonded to H, N and C", "eV": {"r²SCAN": -0.37, "HSE06": -0.39, "PBEsol": -0.49}, "initial-state_part_in_r²SCAN_eV": 1.65, "final-state_part_in_r²SCAN_eV": -2.02}], "in_r²SCAN": {"bader_charge_without_and_with_the_hole_e": [0.25, -0.79], "species'_gain_of_bader_electrons_with_the_hole": 0.31, "correction_for_the_hole's_images_already_included_eV": 2.58}}, {"line": "C 1s", "atom": "C4", "which_is": "C in pyrrole, bonded to H, N and C", "atoms_like_it_with_itself": 1, "bond_lengths_ang": {"H": [1.08], "N": [1.34], "C": [1.41]}, "height_over_the_clean_face's_outermost_heavy_atom_ang": 1.3, "doubt": "Its energy was slow to settle, probably as electrons drifted into a level that the hole pulls down. So every functional's value may include some or all of that transfer, and a measured line may be split, or lie higher. ", "binding_energy_eV": {"r²SCAN": 290.34, "HSE06": 290.44, "PBEsol": 290.31}, "shifts": [{"from": "free pyrrole's C bonded to H, N and C", "eV": {"r²SCAN": -0.42, "HSE06": -0.37, "PBEsol": -0.53}, "initial-state_part_in_r²SCAN_eV": 2.13, "final-state_part_in_r²SCAN_eV": -2.55}], "in_r²SCAN": {"bader_charge_without_and_with_the_hole_e": [0.39, -0.75], "species'_gain_of_bader_electrons_with_the_hole": 0.39, "correction_for_the_hole's_images_already_included_eV": 2.44}}, {"line": "C 1s", "atom": "C5", "which_is": "C in pyrrole, bonded to H and 2 C", "atoms_like_it_with_itself": 1, "bond_lengths_ang": {"H": [1.08], "C": [1.36, 1.44]}, "height_over_the_clean_face's_outermost_heavy_atom_ang": 2.2, "doubt": "Its energy was slow to settle, probably as electrons drifted into a level that the hole pulls down. So every functional's value may include some or all of that transfer, and a measured line may be split, or lie higher. ", "binding_energy_eV": {"r²SCAN": 289.55, "HSE06": 289.59, "PBEsol": 289.54}, "shifts": [{"from": "free pyrrole's C bonded to H and 2 C", "eV": {"r²SCAN": -0.33, "HSE06": -0.34, "PBEsol": -0.44}, "initial-state_part_in_r²SCAN_eV": 1.8, "final-state_part_in_r²SCAN_eV": -2.13}], "in_r²SCAN": {"bader_charge_without_and_with_the_hole_e": [0.13, -1.21], "species'_gain_of_bader_electrons_with_the_hole": 0.29, "correction_for_the_hole's_images_already_included_eV": 2.55}}, {"line": "Ge 3d5/2", "atom": "Ge6", "which_is": "surface Ge bonded to 3 Ge, and to C of the species", "atoms_like_it_with_itself": 1, "bond_lengths_ang": {"Ge": [2.47, 2.47, 2.59], "species C": [2.33]}, "height_over_the_clean_face's_outermost_heavy_atom_ang": -0.6, "binding_energy_eV": {"r²SCAN": 34.07, "HSE06": 34.16, "PBEsol": 34.08}, "shifts": [{"from": "the substrate's own line", "eV": {"r²SCAN": 0.27, "HSE06": 0.33, "PBEsol": 0.25}, "initial-state_part_in_r²SCAN_eV": 0.23, "final-state_part_in_r²SCAN_eV": 0.04}], "in_r²SCAN": {"bader_charge_without_and_with_the_hole_e": [0.18, -0.06], "correction_for_the_hole's_images_already_included_eV": 2.21}}], "agreement_of_the_functionals": {"shifts_whose_sign_they_agree_on": 5, "shifts_whose_sign_they_disagree_on": 0, "other_shifts_within_0.1_eV_of_zero_in_one_or_more": 1, "their_mean_span": "0.13 eV, or 35% of the shifts' mean size"}, "clean_face's_top_atoms'_binding_energies_in_r²SCAN_eV": ["Ge bonded to 3 Ge, 0.0 Å deep: 33.29", "Ge bonded to 4 Ge, 1.6 Å deep: 33.65", "Ge bonded to 3 Ge, 0.8 Å deep: 33.86"], "structure": {"about": "In Å, with z along the outward normal. The atoms with lines are numbered, and the rest of the species and the slab's nearest atoms follow.", "cell_ang": [[11.313, 0.0, 0.0], [0.0, 11.313, 0.0], [0.0, 0.0, 23.0]], "atoms": ["C1 0.00 0.00 0.00", "N2 0.58 -2.14 0.00", "C3 -0.67 -2.08 0.57", "C4 1.01 -0.92 -0.34", "C5 -1.05 -0.77 0.61", "Ge6 -0.72 0.29 -2.20", "H -1.98 -0.39 0.99", "H 0.17 1.06 0.12", "H 1.98 -0.76 -0.78", "H 1.11 -2.98 -0.21", "H -1.19 -2.98 0.86", "Ge -1.66 -1.77 -3.18", "Ge 1.28 1.23 -3.28", "Ge -2.51 2.07 -1.59", "Ge 3.21 -3.66 -1.68", "Ge 2.26 2.90 -1.66", "Ge -3.41 -2.75 -1.64", "Ge 1.46 -4.57 -3.24", "Ge -2.91 -0.37 -4.78", "Ge 4.11 -1.91 -3.24", "Ge -0.11 2.49 -4.84"]}, "run_times": ["the ground state of a slab in VASP, in PBEsol and then r²SCAN, with its answer to a field (82 atoms): 1,058 s on 16 vCPUs (AMD EPYC).", "the ground state of a slab in VASP, in PBEsol and then r²SCAN and then HSE06 (82 atoms): 2,685 s on 16 vCPUs (AMD EPYC).", "a core hole of a slab in VASP, in PBEsol and then r²SCAN, 6 runs (82 atoms): 392 to 713 s each on 16 vCPUs (AMD EPYC, Intel Xeon).", "a core hole of a slab in VASP, in PBEsol and then r²SCAN and then HSE06, 6 runs (82 atoms): 1,271 to 2,192 s each on 16 vCPUs (AMD EPYC, Intel Xeon)."]}